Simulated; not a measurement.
{"formula": "KHgNiCl6", "space_group": "C2", "property": "band gap", "method": {"name": "HSE06, without phonons or spin–orbit coupling, but for the values that name the coupling", "program": "dft", "known_error": "In our tests on 44 magnetic insulators of 3d metals, HSE06 missed the measured gap, mostly an edge of absorption, by 0.7 eV on average, and was usually too wide."}, "notes": ["The least direct gap is taken within one spin.", "HSE06's band edges were sought on its k-mesh, at points where the ground state's bands lie at or near their edges, and where its own levels pointed to a narrower gap. So a place that symmetry doesn't fix is usually taken from those bands, and is only rough.", "HSE06 can hold up moments and open a false gap in a compound that is really a metal, as many with one d electron or a mixed valence are.", "That is with the moments along c, and is only an estimate, since a magnet's band edges may be other states in the two methods.", "Coordinates of k are in the reciprocal axes of the conventional cell.", "The remaining notes are on the crystal's structure and ground state.", "r²SCAN+U+rVV10 can choose the wrong magnetic order, or give one to a crystal that really has none."], "caution": "The crystal's structure or ground state is in some doubt; see the notes after the results.", "structure": {"cell": {"a": 6.736, "b": 10.764, "c": 6.71, "beta": 92.98}, "sites": [["K", "2a", 0, 0, 0], ["Hg", "2b", 0, 0.6756, 0.5], ["Ni", "2b", 0, 0.3321, 0.5], ["Cl", "4c", 0.1273, 0.4933, 0.7134], ["Cl", "4c", 0.1652, 0.195, 0.721], ["Cl", "4c", 0.2076, 0.8283, 0.7042]], "relaxed_in": "r²SCAN+U+rVV10 (U = 2.4 eV on Ni)", "starting_structure": "a calculated one from the Alexandria database"}, "values": {"band_gap_eV": 0.56, "gap_type": "indirect", "valence_top_at": "zone-boundary point k = (0, 0, 0.5)", "conduction_bottom_at": "near k = (0, 0.63, 0.46)", "least_direct_gap_eV": 0.66, "least_direct_gap_at": "near k = (0, 0.53, 0.5)", "band_gap_with_spin_orbit_eV": 0.56, "sizes_of_the_largest_moments_within_atomic_spheres_μB": {"Ni": 1.63, "Cl": 0.14, "Hg": 0.12}}, "ground_state": {"method": "r²SCAN+U+rVV10", "program": "dft", "energy_above_hull_meV_per_atom": 113, "band_gap_eV": 0.13, "band_gap_with_spin_orbit_eV": 0.13, "magnetic_order": "ferromagnetic", "kind_of_order_is_decided_in_this_method": false}, "notes_on_the_results": {"notes": ["Both edges belong to the majority spin.", "Spin–orbit coupling doesn't change the gap in r²SCAN+U+rVV10 on this structure, and so is taken not to change HSE06's.", "The coupling changes the ground state's gap by at most a third, and on average narrows its direct gaps by under a third of the least one, so the bands are taken not to be inverted by it.", "The remaining notes are on the crystal's structure and ground state.", "The magnetic order is undecided, since the lowest states are too close to rank with confidence."]}, "run_times": {"this_property": ["HSE06 single point with band energies, 3 runs (9 atoms, 32 k-points, spin-polarised): from 68 s to 2.9 min (both of those: bands at 5 k-points) on 16 vCPUs (Intel Xeon), summing to 5.2 min.", "PBEsol+U single point, 2 runs (9 atoms, 12 k-points, spin-polarised): 13 to 14 s each on 4 vCPUs (Intel Xeon).", "PBEsol+U search for the lowest filling of the orbitals (9 atoms, 12 k-points, spin-polarised, light settings): 16 s on 4 vCPUs (Intel Xeon).", "Together these used 87 vCPU-minutes."]}}